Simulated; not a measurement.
{"material": "amorphous SiO₂/largely crystalline HfO₂ with an oxide layer of 75% Nd and 25% Sm", "family": "dipole layers between amorphous silica and largely crystalline hafnia", "design": {"dopant": "Sm", "codopant": "Nd", "share": 75}, "added_cations_1e14_per_cm2": {"Nd": 5.44, "Sm": 1.81}, "method": "Learned potentials made this structure. NEP89 quenched the two films, and PET-MAD relaxed them, and then, with every mass set to 25 u, melted the middle of the stack at 5000 K, held it at 3200 K for 4.5 ps, cooled it to 1400 K in 9 ps and then to 100 K, and relaxed it. r²SCAN in our DFT code at 500 eV (PAW, Γ point, dipole correction) then relaxed it for up to 12 steps, towards 0.12 eV/Å. Atoms tagged 0 stayed where the potentials put them, and those tagged 2 moved as one body. The undoped stacks' and crystalline oxides' values were calculated beforehand in our DFT code, with the same PAW files. A threshold shift is the vacuum step of a blank, which is the same stack with a layer of HfO₂, less this stack's. The learned potential is poor for open 4f shells, so it melted La in place of Nd, and only the DFT relaxation tells the two apart. There Nd is trivalent, with its 4f electrons held in the core, so their levels are left out of the gap. The learned potential is poor for open 4f shells, so it melted Y in place of Sm, and only the DFT relaxation tells the two apart. There Sm is trivalent, with its 4f electrons held in the core, so their levels are left out of the gap.", "check_against_measurements": "This method missed its check: for six elements, differences between mean shifts were 0.32 V off, where 0.25 was allowed and predicting no change gives 0.44. That supports a large change's direction, and not its size. The other quantities are unchecked. No measured shift was compared for Nd. No measured shift was compared for Sm.", "limits": "There is no silicon channel, gate metal or fixed charge, and the layer was put at the interface by hand. The potentials have no explicit long-range electrostatics. PET-MAD's energies favour large dipoles more than r²SCAN's do, so it probably exaggerates differences between layers. The slab's free faces can set its gap. The melt's height is fixed by an assumed volume for each oxide, which the added thickness mostly repeats.", "note": "This is one small glass. Its step scatters from glass to glass by 0.6 to 1.2 V, depending on the layer, so only the mean of many is a prediction. A state's shares are as our DFT code divides it among the atoms, and another division would give other shares.", "caution": "Some of these results are doubtful; see the notes after them.", "zero_of_the_shifts": "The blank only adds HfO₂ to HfO₂, which should shift nothing, yet its vacuum step lies 0.26 ± 0.05 V from that of the stack with no layer, for an unknown cause. So the zero of these shifts is unsure by about that much, and those from the blank were mostly more negative than the measured ones.", "threshold_shift_of_all_cells_V": {"mean": -0.48, "standard_error": 0.07, "cells": 128, "mean_from_the_stack_with_no_layer": -0.215}, "r2SCAN": {"vacuum_step_hafnia_less_silica_eV": -1.459, "slab_gap_eV": 4.419, "highest_filled_state_shares": {"Si": 0.01, "O": 0.94, "Hf": 0.02, "Nd": 0.02, "Sm": 0.01}, "lowest_empty_state_shares": {"Si": 0.0, "O": 0.39, "Hf": 0.61, "Nd": 0.0, "Sm": 0.0}, "threshold_shift_V": -0.846, "largest_force_left_eV_per_angstrom": 0.436, "dopants": {"Nd": {"effective_coordination_number": 6.0, "oxygen_bond_angstrom": 2.406, "share_of_its_oxygens_on_Si": 0.5, "share_of_its_oxygens_on_Hf": 0.57}, "Sm": {"effective_coordination_number": 5.87, "oxygen_bond_angstrom": 2.377, "share_of_its_oxygens_on_Si": 0.27, "share_of_its_oxygens_on_Hf": 0.73}}, "Si_O_Si_bridges": 41, "oxygens_on_one_Si": 14, "O_O_bonds": 0}, "structure_from_the_learned_potentials": {"cell_angstrom": [10.5, 10.5, 29.0], "elements": "Si O Si Si Si O O Si O O Si O O O O O Si O Si O O O O Si O Si Si O O O O Si O O O Si Si Si O O O Si Si Si Si O Si O O O O O O Si O O Si O O O O O O O O O Si O O Si O O Hf Hf O O O O Hf O Hf O O O O O O O Hf O O O O Hf Hf O O O Hf Hf O O Hf Hf O O O Hf O O O O O O O Hf Hf O Hf O O O O O O O O Hf O Hf O Hf Hf O O Hf O Hf O Hf O Hf Hf O Nd O O Nd O Nd O O Nd Nd O Nd O Sm O O O O O Sm", "tags": "00010100000110000111010101100011010000111011011010101100001101001110101121222121112211121121222212212221221122112221221111221112121121122122111111111111111111111111", "positions_angstrom": [[4.517, 4.554, 6.02], [3.075, 4.313, 6.714], [4.161, 9.939, 6.038], [6.439, 8.932, 12.028], [8.043, 7.101, 6.103], [4.288, 0.678, 10.036], [4.951, 3.144, 5.364], [3.866, 0.668, 8.518], [1.1, 3.578, 8.38], [8.564, 9.489, 8.469], [5.426, 1.963, 6.381], [0.862, 6.122, 10.757], [10.155, 9.277, 10.609], [9.339, 2.092, 8.109], [1.422, 2.11, 6.273], [8.844, 5.83, 5.507], [1.598, 0.598, 6.854], [7.083, 8.701, 13.49], [1.961, 1.131, 13.252], [7.559, 9.096, 10.853], [9.036, 8.365, 6.165], [4.536, 4.206, 14.077], [6.899, 2.22, 6.946], [10.024, 5.24, 16.314], [2.257, 0.732, 8.332], [5.069, 6.316, 10.962], [8.816, 8.668, 9.923], [7.51, 6.721, 7.601], [4.508, 1.939, 7.735], [8.569, 0.456, 6.212], [3.288, 1.33, 12.366], [9.789, 5.731, 10.771], [5.689, 4.797, 7.127], [5.808, 1.195, 14.379], [2.621, 10.382, 5.818], [6.006, 6.187, 7.9], [9.541, 4.578, 6.222], [8.461, 1.982, 6.727], [5.393, 10.156, 12.139], [5.682, 6.067, 9.476], [9.01, 7.002, 10.011], [9.264, 9.726, 7.002], [6.49, 2.078, 13.193], [2.058, 6.74, 11.688], [1.624, 3.633, 6.827], [0.89, 0.33, 12.303], [0.549, 9.264, 11.965], [5.227, 0.574, 5.566], [5.764, 5.283, 11.991], [0.638, 4.596, 5.963], [1.323, 2.554, 13.754], [5.017, 7.252, 7.179], [9.229, 5.539, 12.284], [4.617, 0.932, 11.573], [9.304, 4.631, 7.856], [4.519, 5.859, 5.029], [5.155, 7.275, 5.552], [0.322, 10.137, 7.046], [6.43, 6.106, 14.507], [5.464, 7.759, 11.519], [6.736, 7.377, 5.168], [0.152, 6.59, 15.692], [4.384, 8.617, 5.131], [4.37, 9.854, 7.677], [9.721, 4.104, 10.23], [6.958, 3.62, 13.557], [5.868, 4.895, 13.573], [8.979, 3.137, 5.705], [1.914, 6.267, 13.212], [10.008, 3.449, 8.741], [7.95, 1.355, 13.179], [9.508, 1.538, 15.229], [3.675, 2.908, 22.45], [1.786, 6.694, 19.823], [8.918, 1.498, 21.965], [3.677, 1.536, 23.925], [1.928, 4.026, 22.148], [3.631, 2.644, 20.276], [0.176, 2.912, 22.446], [5.413, 10.333, 18.273], [5.481, 1.177, 19.897], [0.183, 0.127, 19.953], [5.424, 1.498, 21.964], [3.673, 6.796, 23.896], [2.171, 5.05, 18.748], [0.173, 7.958, 20.241], [7.181, 7.936, 20.212], [1.93, 9.283, 22.136], [5.613, 6.562, 19.724], [7.017, 1.746, 16.514], [7.176, 4.357, 23.969], [0.074, 5.44, 20.114], [3.672, 4.354, 23.971], [0.179, 8.166, 22.417], [5.424, 5.504, 23.534], [8.924, 4.023, 22.154], [0.641, 4.066, 16.566], [3.682, 9.592, 23.955], [8.928, 0.242, 23.542], [0.115, 9.252, 18.37], [5.424, 4.024, 22.159], [0.178, 4.357, 23.963], [7.178, 8.163, 22.421], [3.582, 3.583, 18.392], [0.175, 6.796, 23.888], [5.421, 6.751, 21.942], [3.519, 6.775, 15.57], [8.927, 6.618, 19.758], [5.433, 9.281, 22.139], [1.928, 6.756, 21.938], [1.863, 7.925, 18.227], [3.397, 2.849, 16.486], [7.173, 1.538, 23.926], [0.18, 9.594, 23.955], [0.178, 1.537, 23.916], [8.924, 1.318, 19.822], [3.68, 8.164, 22.418], [7.173, 6.797, 23.897], [7.795, 0.541, 15.232], [3.695, 10.494, 20.103], [7.157, 2.588, 20.226], [3.936, 9.393, 16.4], [8.92, 6.753, 21.939], [7.182, 9.593, 23.96], [8.942, 4.747, 15.214], [3.714, 7.613, 20.108], [1.733, 2.49, 18.433], [1.927, 5.504, 23.527], [8.917, 0.018, 18.168], [7.173, 2.91, 22.452], [0.182, 2.649, 20.402], [7.279, 9.282, 18.398], [8.925, 5.504, 23.529], [5.235, 2.364, 18.274], [7.322, 5.433, 19.663], [5.431, 0.242, 23.543], [1.932, 1.5, 21.963], [0.288, 3.928, 18.785], [8.928, 9.281, 22.137], [1.931, 0.242, 23.541], [9.368, 5.34, 17.833], [1.951, 1.143, 19.924], [3.647, 9.16, 18.451], [5.609, 7.747, 18.058], [1.016, 1.42, 16.296], [5.665, 2.154, 11.81], [7.22, 0.082, 20.016], [2.593, 4.767, 14.898], [7.158, 9.351, 16.25], [1.8, 8.351, 15.15], [8.94, 7.967, 18.256], [0.327, 9.592, 16.418], [8.768, 7.039, 14.008], [7.18, 3.737, 17.943], [9.209, 2.693, 18.341], [9.486, 3.168, 13.477], [1.924, 8.397, 11.674], [5.404, 7.774, 15.774], [2.287, 0.277, 14.589], [2.069, 10.466, 18.189], [3.449, 6.251, 10.983], [4.957, 5.051, 18.574], [10.366, 8.584, 13.268], [4.826, 1.125, 16.365]]}, "structure_after_r2SCAN": {"cell_angstrom": [10.5, 10.5, 29.0], "elements": "Si O Si Si Si O O Si O O Si O O O O O Si O Si O O O O Si O Si Si O O O O Si O O O Si Si Si O O O Si Si Si Si O Si O O O O O O Si O O Si O O O O O O O O O Si O O Si O O Hf Hf O O O O Hf O Hf O O O O O O O Hf O O O O Hf Hf O O O Hf Hf O O Hf Hf O O O Hf O O O O O O O Hf Hf O Hf O O O O O O O O Hf O Hf O Hf Hf O O Hf O Hf O Hf O Hf Hf O Nd O O Nd O Nd O O Nd Nd O Nd O Sm O O O O O Sm", "tags": "00010100000110000111010101100011010000111011011010101100001101001110101121222121112211121121222212212221221122112221221111221112121121122122111111111111111111111111", "positions_angstrom": [[4.517, 4.554, 6.02], [3.075, 4.313, 6.714], [4.161, 9.939, 6.038], [6.454, 8.802, 11.955], [8.043, 7.101, 6.103], [4.357, 0.629, 10.006], [4.951, 3.144, 5.364], [3.866, 0.668, 8.518], [1.1, 3.578, 8.38], [8.564, 9.489, 8.469], [5.426, 1.963, 6.381], [0.905, 6.118, 10.345], [10.213, 9.314, 10.562], [9.339, 2.092, 8.109], [1.422, 2.11, 6.273], [8.844, 5.83, 5.507], [1.598, 0.598, 6.854], [7.11, 8.576, 13.396], [2.342, 1.258, 12.942], [7.587, 9.049, 10.821], [9.036, 8.365, 6.165], [5.178, 3.935, 14.363], [6.899, 2.22, 6.946], [10.358, 5.582, 15.94], [2.257, 0.732, 8.332], [5.077, 6.162, 10.914], [8.867, 8.696, 9.889], [7.51, 6.721, 7.601], [4.508, 1.939, 7.735], [8.569, 0.456, 6.212], [3.792, 1.635, 12.298], [9.838, 5.791, 10.568], [5.689, 4.797, 7.127], [6.536, 1.13, 13.998], [2.621, 10.382, 5.818], [6.006, 6.187, 7.9], [9.541, 4.578, 6.222], [8.461, 1.982, 6.727], [5.35, 9.98, 12.081], [5.788, 5.967, 9.472], [9.044, 7.047, 9.844], [9.264, 9.726, 7.002], [7.187, 1.976, 12.78], [2.066, 6.602, 11.389], [1.624, 3.633, 6.827], [1.464, 0.336, 11.902], [0.806, 9.328, 11.778], [5.227, 0.574, 5.566], [5.505, 5.044, 12.001], [0.638, 4.596, 5.963], [1.648, 2.668, 13.399], [5.017, 7.252, 7.179], [9.386, 5.737, 12.11], [4.949, 0.903, 11.459], [9.304, 4.631, 7.856], [4.519, 5.859, 5.029], [5.155, 7.275, 5.552], [0.322, 10.137, 7.046], [6.814, 6.035, 14.204], [5.543, 7.558, 11.53], [6.736, 7.377, 5.168], [0.292, 7.043, 15.429], [4.384, 8.617, 5.131], [4.37, 9.854, 7.677], [9.712, 4.103, 10.221], [7.403, 3.601, 13.058], [6.231, 4.729, 13.456], [8.979, 3.137, 5.705], [1.833, 5.912, 12.817], [10.008, 3.449, 8.741], [8.709, 1.456, 12.87], [9.893, 2.137, 15.097], [3.901, 3.165, 21.996], [2.013, 6.991, 19.363], [9.144, 1.754, 21.511], [3.903, 1.793, 23.47], [2.154, 4.283, 21.694], [3.859, 2.899, 19.826], [0.402, 3.168, 21.991], [5.625, 10.607, 17.812], [5.694, 1.442, 19.432], [0.374, 0.408, 19.462], [5.65, 1.754, 21.51], [3.899, 7.053, 23.441], [2.441, 5.3, 18.427], [0.412, 8.244, 19.792], [7.401, 8.196, 19.791], [2.156, 9.54, 21.682], [5.845, 6.819, 19.28], [7.316, 2.096, 16.203], [7.402, 4.613, 23.514], [0.315, 5.721, 19.713], [3.898, 4.611, 23.516], [0.405, 8.423, 21.962], [5.65, 5.761, 23.08], [9.15, 4.28, 21.699], [1.066, 4.501, 16.129], [3.907, 9.849, 23.5], [9.154, 0.498, 23.088], [0.308, 9.552, 17.9], [5.649, 4.281, 21.704], [0.404, 4.613, 23.509], [7.404, 8.42, 21.966], [3.8, 3.826, 17.962], [0.401, 7.053, 23.434], [5.647, 7.008, 21.488], [3.757, 6.917, 14.908], [9.17, 6.888, 19.323], [5.659, 9.538, 21.685], [2.154, 7.013, 21.484], [2.061, 8.18, 17.703], [3.497, 3.029, 16.096], [7.399, 1.795, 23.472], [0.406, 9.85, 23.5], [0.403, 1.794, 23.461], [9.132, 1.606, 19.356], [3.906, 8.42, 21.964], [7.399, 7.053, 23.443], [8.378, 0.853, 15.206], [3.929, 10.757, 19.667], [7.362, 2.874, 19.76], [4.139, 9.528, 15.984], [9.146, 7.009, 21.485], [7.408, 9.85, 23.505], [9.312, 5.06, 14.827], [3.931, 7.888, 19.644], [1.934, 2.753, 18.023], [2.153, 5.761, 23.073], [9.088, 0.349, 17.648], [7.399, 3.167, 21.997], [0.412, 2.912, 19.97], [7.472, 9.526, 17.985], [9.151, 5.761, 23.075], [5.452, 2.647, 17.81], [7.559, 5.721, 19.212], [5.656, 0.499, 23.089], [2.157, 1.756, 21.509], [0.526, 4.212, 18.387], [9.154, 9.538, 21.683], [2.157, 0.499, 23.086], [9.643, 5.617, 17.433], [2.173, 1.385, 19.48], [3.891, 9.422, 17.996], [5.865, 7.999, 17.632], [1.422, 1.722, 15.905], [6.29, 1.819, 11.439], [7.441, 0.363, 19.572], [3.048, 4.819, 14.452], [7.462, 9.618, 15.92], [2.033, 8.598, 14.939], [9.166, 8.266, 17.856], [0.464, 10.001, 15.984], [9.026, 7.225, 13.777], [7.38, 4.012, 17.592], [9.428, 3.023, 17.954], [9.912, 3.482, 13.196], [2.016, 8.252, 11.463], [5.708, 7.98, 15.217], [2.618, 0.428, 14.301], [2.309, 10.723, 17.745], [3.479, 6.172, 10.712], [5.19, 5.303, 18.135], [10.674, 8.837, 13.18], [5.13, 1.418, 15.785]]}, "notes_on_the_results": {"known_limit": "Where our DFT code holds a lanthanide's 4f shell in the core, it uses pslibrary's PAW files with an added f projector. That projector was set by agreement with VASP, so a repeat in VASP isn't wholly independent. "}, "run_times": ["melt and quench of 2 cells with the learned potential PET-MAD, 64 runs (164 atoms): 2,916 to 4,838 s each on 4 vCPUs (AMD EPYC, Intel Xeon).", "r²SCAN relaxation in our DFT code, 128 runs (164 atoms): 154 to 1,115 s each on 16 vCPUs (AMD EPYC, Intel Xeon).", "HSE06 single point in our DFT code, 4 runs (164 atoms): 474 to 1,267 s each on 16 vCPUs (AMD EPYC, Intel Xeon)."]}